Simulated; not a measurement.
{"formula": "MgMo3S4", "space_group": "P-1", "property": "point defect", "of": {"defect": "As on S's site", "site": ["S", "2i", 0.2894, 0.3616, 0.636]}, "method": {"name": "r²SCAN supercell at one k-point, searched from several starting structures in PBEsol, corrected for its size, and set against HSE06's band edges", "program": "VASP 6.6.1, with our DFT code for the band edges and the permittivity, and pydefect 0.10.1 for the correction", "known_error": "Twenty-four acceptors' levels were 0.26 eV from measured ones on average, and mostly too deep; formation energies were 0.5 eV off for Schottky and Frenkel pairs, nearly all in halides, and a like calculation of neutral oxygen vacancies was 0.8 eV off."}, "notes": ["Only the nearest neighbours are listed, so longer bonds may be left out.", "The remaining notes are on the crystal's structure and ground state.", "The gap in r²SCAN is typically 20 to 30% too narrow, by our tests."], "caution": "Some of these results are doubtful; see the notes after them.", "values": {"host_band_gap_eV": 1.89, "stable_charges": [0, -1], "further_charges_may_be_stable": true, "transition_levels": [{"charges": "0/-1", "above_valence_band_eV": null, "below_conduction_band_eV": null}], "formation_energy_with_fermi_level_at_valence_band_top_eV": {"0": null, "-1": 1.71}, "formation_energy_with_fermi_level_in_mid_gap_eV": 0.76, "growth_for_these_energies": {"favours_the_defect": "most", "chemical_potentials_from_elements_at_0_K_eV": {"As": -0.6, "S": -1.42}, "in_equilibrium_with": ["solid MgS from the Materials Project", "solid Mo₅As₄ from the Materials Project", "solid MoS₂ from the Materials Project"]}}, "structure": {"cell": {"a": 6.691, "b": 6.627, "c": 6.571, "alpha": 98.09, "beta": 90.94, "gamma": 100.07}, "sites": [["Mg", "2i", 0.1026, 0.291, -0.0169], ["Mo", "2i", 0.2359, 0.0313, 0.4164], ["Mo", "2i", 0.3962, 0.7282, 0.5411], ["Mo", "2i", 0.4562, 0.0957, 0.7694], ["S", "2i", 0.1128, 0.8767, 0.7312], ["S", "2i", 0.2101, 0.673, 0.2027], ["S", "2i", 0.2894, 0.3616, 0.636], ["S", "2i", 0.402, 0.2061, 0.1441]], "relaxed_in": "r²SCAN", "starting_structure": "a calculated one from the Materials Project"}, "ground_state": {"method": "r²SCAN", "program": "our DFT code", "energy_above_hull_meV_per_atom": 0, "magnetic_order": "none"}, "notes_on_the_results": {"notes": ["Charges from +1 to −1 were calculated, in a supercell of 48 atoms whose images lie 9.5 Å apart. There, at one mean-value k-point, away from Γ, VASP relaxed ten defect structures with PBEsol, and then, with r²SCAN, the best at each charge that the defect held. A relaxation stops, often at its first step in the second functional, once it is predicted to gain under 4 meV more in the first or 8 meV in the second, and that gain is counted. One that runs out of steps may have up to 50 meV left. The size correction (after Kumagai and Oba) uses a static permittivity of 15 to 26 by axis. Of three sites it is on the one that is lowest at a charge of −1, by 0.07 and 0.29 eV in PBEsol. Its other charges were started only there, and on another site its levels may differ. Of the four sites that S has, only three were calculated.", "Aligned by the mean electrostatic potential, HSE06's valence-band top lies 0.37 eV below r²SCAN's, and its conduction-band bottom 0.19 eV above r²SCAN's, whose gap is 1.33 eV with the supercell's settings. Unless it is said below, a deep level stays put while those edges move, so its depth changes by that edge's shift.", "The level (0/−1) isn't settled: at a charge of 0, the search for a trapped hole found only one that is spread over many atoms, whose depth this method can't give. It isn't known whether the defect can turn positive.", "At a charge of −1, it has 4 Mo at 2.51 to 2.67 Å and 1 Mg at 2.66 Å, where S had 4 Mo at 2.41 to 2.58 Å and 1 Mg at 2.68 Å.", "These further numbers aren't settled. A state at a charge of +1 isn't counted, since a carrier is too loosely held for this method to be trusted on its energy. A state at a charge of 0 isn't counted, since a carrier might trap itself more deeply. If they are counted, then by r²SCAN's own states, at +1, 0 and −1, (+1/0) lies 0.01 eV above the valence-band top, and (0/−1) lies 0.21 eV above the valence-band top. A carrier in a wide orbital is counted from its band edge there, and moves with it from r²SCAN to HSE06. The energy of so spread a hole depends on the cell. At its one k-point, the perfect crystal's highest filled level lies 0.10 eV below the valence-band top.", "These numbers aren't settled, and are only for information. With the Fermi level at the valence-band top, the formation energy came out at 1.66 eV or less at a charge of 0. A bound isn't a run's energy, but that of the next charge with a weakly bound carrier added.", "With the Fermi level less than 0.18 eV below the conduction-band bottom its energy is below zero, so it would form until it had pushed the Fermi level back.", "The remaining notes are on the crystal's structure and ground state.", "The crystal's relaxation moved far from the starting structure."]}, "run_times": {"this_property": ["Our DFT code, r²SCAN single point (16 atoms, 36 k-points): 9 s on 4 vCPUs (AMD EPYC).", "Our DFT code, HSE06 single point with band energies (16 atoms, 60 k-points, bands at 10 k-points): 6.1 min on 16 vCPUs (Intel Xeon).", "Our DFT code, r²SCAN single point with band energies (16 atoms, 80 k-points, bands at 4 k-points): 5 s on 16 vCPUs (AMD EPYC).", "Our DFT code, r²SCAN DFPT Γ-point phonons, permittivity and Born charges with their ground state (16 atoms, 90 k-points, further k-points of its own for the field's response): 74 s on 16 vCPUs (AMD EPYC).", "pydefect, finite-size charge corrections, 10 runs: 2 to 3 s each on 4 vCPUs (AMD EPYC), summing to 27 s.", "Its runs, timed or not, include those on the perfect crystal, and any on an element, but not those behind its hull of competing phases."]}}